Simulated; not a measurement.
{"material": "amorphous Al₆₆Ge₂₅Ti₉ oxide", "family": "silicate glasses and oxynitrides", "design": {"base": "Al", "second": "Ti", "second_percent": 9, "third": "Ge", "third_percent": 25, "fourth": null, "fourth_percent": 0, "nitrogen": 0}, "nominal_atomic_percent": {"Al": 24.72, "Ge": 9.36, "O": 62.55, "Ti": 3.37}, "method": "One cell of this glass, which learned potentials quenched from the melt and DFT then relaxed. One cell's values scatter about the glass's. Springs kept the hot anions from pairing. So fast a quench leaves more disorder than a real glass has, and the composition may really crystallise or unmix. VASP then calculated the cells in r²SCAN+rVV10 at one k-point, without spin. A cell counts as relaxed if no force is over 0.15 eV/Å. A learned potential proposes how the ions follow a strain or a field, and directions in which it slides are pinned. That can leave one cell's modulus a fifth too high. The moduli are Voigt's averages, an upper bound. Neighbours are counted within 1.32 times the cation's usual distance to its three nearest anions, and their means are over the cations. The mean bond length averages each kind of bond's median. The formation energy is from the elements' crystals and molecules, whose runs had their own cutoff and k-meshes, with no correction. The electrons' responses are plain r²SCAN's. The spectrum is of independent electrons on a finer mesh, with the empty bands raised by HSE06's shift. Tauc's line is fitted where α is 30,000 to 200,000 per cm, and no gap is given where it ends well below the cells' lowest transitions. The index is at 633 nm, from ε∞ in a finite field, with that spectrum's dispersion.", "check_against_measurements": {"summary": "Against measurements on dense films and bulk glasses of oxides and oxynitrides, this method's mean error, and its root-mean-square error in a change, were: density 1% low and 5% (45 cases); Young's modulus 18% low and 21% (29 cases); index 1% high and 3% (34 cases); dielectric constant κ 3% low and 37% (76 cases); Tauc gap 13% low and 23% (31 cases, and 1 with no value). Over amorphous materials of all sorts, they were 1% high and 2% for 50 bond lengths, and 1% high and 13% for 53 coordination numbers. No formation energy or thermal conductivity was compared.", "properties": {"density": {"bar": "met", "least_change_taken_as_resolved": "12%"}, "Young's modulus": {"bar": "missed, with an error in a change of 21% (23% among films), against a bar of 11% and 64% for predicting no change", "least_change_taken_as_resolved": "26%"}, "refractive index": {"bar": "missed, with an error in a change of 4.1% among films, against a bar of 3.5% and 19% for predicting no change", "least_change_taken_as_resolved": "7%"}, "dielectric constant κ": {"bar": "missed, with an error in a change of 37% (45% among films), against a bar of 15% and 90% for predicting no change", "least_change_taken_as_resolved": "57%"}, "Tauc gap": {"bar": "missed, with an error in a change of 23%, against a bar of 9% and 39% for predicting no change", "least_change_taken_as_resolved": "26%"}, "mean bond length": {"bar": "missed, with an error in a change of 2.7% among films, against a bar of 2% and 22% for predicting no change", "least_change_taken_as_resolved": "4%"}, "mean coordination number": {"bar": "missed, with an error in a change of 13% (15% among films), against a bar of 10% and 69% for predicting no change", "least_change_taken_as_resolved": "17%"}}}, "atoms_in_the_cell": {"Al": 24, "Ge": 9, "O": 62, "Ti": 4}, "density_g_per_cm3": 3.742, "youngs_modulus_gpa": 143.521, "mean_coordination": 4.73, "mean_bond_length_angstrom": 1.84, "formation_energy_ev_per_atom": -2.825, "static_dielectric_constant": 10.403, "refractive_index": 1.802, "tauc_gap_ev": 4.71, "bulk_modulus_gpa": 127.481, "shear_modulus_gpa": 54.68, "electronic_dielectric_constant": 3.168, "hse06_gap_between_levels_at_gamma_ev": 4.183, "failures": [], "structure_from_the_learned_potential": {"cubic_cell_side_angstrom": 10.337, "positions_angstrom": {"Al": [[1.799, 9.074, 2.67], [8.412, 2.227, 0.397], [7.386, 5.425, 4.803], [2.479, 5.623, 2.458], [7.836, 3.626, 2.699], [9.778, 8.36, 8.044], [2.734, 1.833, 2.869], [5.068, 3.036, 3.975], [9.625, 7.949, 1.391], [6.667, 7.925, 8.194], [0.647, 0.115, 0.042], [2.135, 4.035, 8.535], [3.495, 1.537, 9.287], [9.782, 5.816, 9.119], [6.468, 5.002, 9.055], [7.411, 0.492, 9.035], [7.799, 0.51, 4.272], [4.391, 7.314, 2.477], [6.302, 8.099, 5.073], [8.134, 3.44, 7.798], [4.06, 3.674, 0.725], [1.368, 6.231, 6.491], [9.751, 0.61, 6.999], [4.742, 10.067, 3.613]], "Ge": [[6.462, 8.671, 0.818], [0.019, 5.604, 3.554], [8.997, 2.728, 5.385], [4.893, 3.152, 6.837], [4.2, 5.871, 5.088], [2.051, 9.891, 5.749], [5.948, 1.295, 1.381], [2.527, 9.26, 8.68], [1.7, 3.535, 5.148]], "O": [[5.312, 4.587, 10.237], [1.245, 9.132, 4.364], [0.084, 3.273, 4.535], [6.423, 4.191, 3.757], [6.208, 3.884, 7.681], [1.603, 4.346, 6.727], [8.181, 2.196, 3.745], [8.909, 10.191, 8.38], [3.538, 2.765, 7.864], [8.292, 7.467, 8.138], [2.195, 8.691, 7.023], [8.665, 5.044, 3.506], [2.603, 3.055, 10.046], [4.732, 1.863, 0.221], [5.003, 8.251, 3.788], [4.245, 4.12, 5.427], [0.097, 6.372, 5.214], [5.372, 1.993, 5.626], [1.118, 0.842, 6.479], [7.934, 8.309, 1.552], [0.504, 9.365, 1.452], [5.457, 1.415, 3.162], [8.234, 4.88, 8.861], [8.882, 9.602, 3.753], [5.496, 9.866, 1.733], [1.884, 4.979, 4.083], [9.823, 6.926, 0.071], [7.891, 7.289, 4.825], [3.754, 10.173, 5.258], [9.143, 3.551, 1.357], [1.344, 2.308, 2.006], [5.882, 8.633, 6.769], [3.267, 5.355, 0.92], [3.371, 8.015, 9.557], [2.626, 7.524, 2.373], [0.386, 6.713, 7.861], [0.565, 4.38, 9.402], [3.15, 5.466, 8.537], [7.478, 0.637, 0.566], [5.336, 7.31, 1.025], [3.06, 0.067, 2.741], [10.112, 1.635, 0.066], [5.742, 6.557, 8.732], [10.162, 7.317, 2.97], [6.482, 9.18, 9.454], [7.793, 2.301, 9.107], [0.808, 5.069, 1.97], [3.844, 0.134, 8.057], [2.363, 0.345, 9.956], [9.824, 9.04, 6.355], [5.856, 6.295, 5.46], [0.709, 9.213, 9.055], [2.974, 6.678, 5.898], [4.158, 5.779, 3.321], [6.332, 9.974, 4.749], [9.57, 2.56, 7.16], [6.259, 0.881, 7.743], [2.668, 2.218, 4.598], [8.048, 4.145, 5.98], [8.521, 1.005, 5.776], [6.882, 2.829, 1.42], [3.892, 3.184, 2.48]], "Ti": [[0.589, 3.399, 0.827], [4.062, 6.334, 9.766], [9.584, 8.276, 4.688], [5.217, 0.077, 6.621]]}}, "structure_relaxed_by_dft": {"cubic_cell_side_angstrom": 10.33, "positions_angstrom": {"Al": [[1.799, 9.06, 2.67], [8.403, 2.23, 0.401], [7.386, 5.426, 4.803], [2.475, 5.616, 2.447], [7.835, 3.632, 2.7], [9.761, 8.356, 8.044], [2.739, 1.824, 2.856], [5.06, 3.034, 3.971], [9.625, 7.943, 1.404], [6.647, 7.929, 8.183], [0.637, 0.114, 0.045], [2.13, 4.035, 8.528], [3.49, 1.536, 9.279], [9.777, 5.813, 9.126], [6.463, 5.009, 9.046], [7.394, 0.502, 9.025], [7.82, 0.504, 4.261], [4.393, 7.3, 2.469], [6.309, 8.095, 5.059], [8.144, 3.447, 7.797], [4.051, 3.675, 0.72], [1.376, 6.242, 6.508], [9.749, 0.603, 6.998], [4.741, 10.053, 3.602]], "Ge": [[6.455, 8.662, 0.812], [0.03, 5.587, 3.57], [8.995, 2.721, 5.389], [4.894, 3.143, 6.838], [4.199, 5.869, 5.077], [2.057, 9.875, 5.753], [5.936, 1.295, 1.382], [2.52, 9.256, 8.681], [1.716, 3.532, 5.15]], "O": [[5.301, 4.589, 10.222], [1.251, 9.109, 4.364], [0.09, 3.286, 4.543], [6.421, 4.184, 3.764], [6.209, 3.89, 7.672], [1.603, 4.35, 6.727], [8.184, 2.196, 3.743], [8.889, 10.185, 8.372], [3.531, 2.767, 7.865], [8.273, 7.469, 8.143], [2.191, 8.666, 7.024], [8.663, 5.042, 3.511], [2.591, 3.059, 10.044], [4.722, 1.869, 0.217], [5.003, 8.238, 3.782], [4.239, 4.113, 5.427], [0.106, 6.377, 5.227], [5.369, 1.987, 5.615], [1.123, 0.844, 6.476], [7.931, 8.296, 1.546], [0.504, 9.36, 1.459], [5.423, 1.415, 3.159], [8.228, 4.886, 8.864], [8.904, 9.596, 3.739], [5.489, 9.856, 1.733], [1.884, 4.981, 4.078], [9.83, 6.912, 0.09], [7.896, 7.288, 4.815], [3.762, 10.152, 5.257], [9.135, 3.559, 1.353], [1.342, 2.293, 2.005], [5.898, 8.647, 6.749], [3.256, 5.355, 0.906], [3.364, 8.019, 9.579], [2.628, 7.515, 2.369], [0.374, 6.708, 7.866], [0.559, 4.373, 9.395], [3.131, 5.476, 8.518], [7.466, 0.635, 0.56], [5.343, 7.289, 1.021], [3.056, 0.056, 2.742], [10.097, 1.632, 0.076], [5.725, 6.557, 8.71], [10.171, 7.302, 2.972], [6.456, 9.183, 9.441], [7.793, 2.306, 9.1], [0.806, 5.044, 1.97], [3.842, 0.136, 8.049], [2.349, 0.355, 9.948], [9.822, 9.04, 6.358], [5.858, 6.296, 5.454], [0.698, 9.201, 9.055], [2.974, 6.68, 5.89], [4.159, 5.764, 3.307], [6.342, 9.969, 4.728], [9.574, 2.556, 7.162], [6.226, 0.91, 7.754], [2.681, 2.213, 4.586], [8.054, 4.151, 5.984], [8.512, 0.995, 5.779], [6.883, 2.824, 1.426], [3.886, 3.192, 2.472]], "Ti": [[0.595, 3.394, 0.823], [4.049, 6.333, 9.751], [9.598, 8.268, 4.691], [5.221, 0.092, 6.599]]}}, "run_times": ["melt and quench on the learned potential PET-MAD-S 1.6 (with VASP's single points, to correct its pressure), 6 runs (96 to 99 atoms): 6,180 to 8,028 s each on 4 vCPUs (AMD EPYC).", "r²SCAN+rVV10 relaxation in VASP, 6 runs (96 to 99 atoms): 370 to 1,055 s each on 16 vCPUs (AMD EPYC, Intel Xeon).", "r²SCAN response to a field in VASP, 4 runs (96 to 99 atoms): 960 to 1,598 s each on 16 vCPUs (AMD EPYC, Intel Xeon).", "r²SCAN+rVV10 force constants in VASP, 4 runs (96 to 99 atoms): 955 to 1,182 s each on 16 vCPUs (AMD EPYC, Intel Xeon).", "r²SCAN+rVV10 elastic constants in VASP, 6 runs (96 to 99 atoms): 1,337 to 1,658 s each on 16 vCPUs (AMD EPYC, Intel Xeon).", "HSE06 levels in VASP, 4 runs (96 to 99 atoms): 138 to 175 s each on 16 vCPUs (AMD EPYC, Intel Xeon).", "r²SCAN optical spectrum in VASP, 4 runs (96 to 99 atoms): 481 to 824 s each on 16 vCPUs (AMD EPYC, Intel Xeon)."]}